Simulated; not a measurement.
{"formula": "CaPdF6", "space_group": "P-31c", "property": "phonon spectrum", "method": {"name": "harmonic phonons by finite displacements in r²SCAN", "program": "The DFT code for the forces and phonopy 4.13 for the interpolation, with our own scripts for the force constants and sums", "known_error": "In our tests of r²SCAN on insulators without moments, the highest optical frequency at Γ, without any longitudinal shift, was typically 1.3% from the measured one (91 crystals) and the entropy at 298 K 1.2% (62), with nine in ten within about 6 and 4%, but one soft polar mode was 30% too low."}, "notes": ["The force constants are from frozen waves at 4 distinct wavevectors, on a superlattice that is at least 10 Å across.", "The LO–TO splitting is from Born charges and ε∞ found by perturbation theory with r²SCAN.", "The optical frequencies at Γ are without the shift of the longitudinal modes.", "The sums over the modes are given whether or not the crystal survives to each temperature, and leave out anharmonicity and thermal expansion.", "An instability between the calculated wavevectors could be missed, as could a weak one to a uniform strain.", "The Debye temperature is that of a Debye spectrum with the same mean frequency, and can lie far from the usual one, which rests on the sound waves.", "The dispersion's lines are in the reciprocal axes of the conventional cell, and run from Γ up to the wave that doubles the primitive cell. A point with * is interpolated, which is least sure for the lowest branches, and can make a real mode imaginary. At ζ = 0 the longitudinal modes have their shift for that direction.", "The remaining notes are on the crystal's structure and ground state.", "In our tests on compounds of Rh, Ir, Pd, Pt or Au with oxygen or a halogen, the gap in r²SCAN was typically 30 to 50% narrower than HSE06's, which may itself be too wide."], "values": {"has_imaginary_modes": false, "highest_frequency_cm-1": 663, "optical_frequencies_at_gamma_cm-1": [80, 80, 86, 86, 98, 107, 107, 118, 177, 181, 181, 185, 187, 187, 201, 221, 221, 242, 242, 246, 246, 253, 268, 280, 280, 284, 287, 306, 306, 310, 325, 325, 329, 560, 560, 561, 561, 576, 576, 583, 583, 587, 591, 598, 658], "highest_longitudinal_frequency_at_gamma_cm-1": 663, "frequencies_at_zone_boundary_cm-1": {"M": [38, 59, 60, 67, 76, 79, 95, 99, 103, 105, 108, 132, 169, 178, 183, 184, 193, 225, 228, 235, 236, 238, 245, 250, 257, 272, 274, 280, 282, 286, 293, 312, 314, 327, 330, 330, 561, 561, 563, 578, 580, 586, 587, 589, 593, 595, 599, 639], "A": [45, 45, 45, 45, 63, 63, 103, 103, 103, 103, 144, 144, 184, 184, 184, 184, 214, 214, 226, 226, 226, 226, 264, 264, 266, 266, 266, 266, 279, 279, 318, 318, 318, 318, 343, 343, 561, 561, 561, 561, 580, 580, 580, 580, 594, 594, 661, 661], "L": [48, 48, 67, 67, 72, 72, 94, 94, 105, 105, 122, 122, 174, 174, 187, 187, 205, 205, 230, 230, 245, 245, 246, 246, 261, 261, 270, 270, 284, 284, 306, 306, 320, 320, 333, 333, 562, 562, 564, 564, 586, 586, 589, 589, 595, 595, 621, 621]}, "dispersion_cm-1": {"(ζ, 0, 0)": {"ζ = 0": [0, 0, 0, 80, 80, 86, 86, 98, 107, 107, 118, 177, 181, 181, 185, 187, 201, 212, 221, 222, 242, 245, 246, 246, 253, 268, 280, 280, 284, 287, 306, 307, 310, 325, 329, 347, 560, 560, 561, 561, 576, 578, 583, 587, 591, 598, 649, 658], "ζ = 1/4*": [28, 48, 55, 67, 70, 72, 96, 97, 103, 116, 121, 140, 174, 175, 187, 188, 196, 220, 226, 226, 238, 238, 250, 257, 265, 271, 274, 277, 280, 287, 295, 302, 315, 322, 334, 339, 560, 561, 562, 564, 583, 583, 583, 586, 593, 595, 633, 644], "ζ = 1/2": [38, 59, 60, 67, 76, 79, 95, 99, 103, 105, 108, 132, 169, 178, 183, 184, 193, 225, 228, 235, 236, 238, 245, 250, 257, 272, 274, 280, 282, 286, 293, 312, 314, 327, 330, 330, 561, 561, 563, 578, 580, 586, 587, 589, 593, 595, 599, 639]}, "(ζ, ζ, 0)": {"ζ = 0": [0, 0, 0, 80, 80, 86, 86, 98, 107, 107, 118, 177, 181, 181, 185, 187, 201, 212, 221, 222, 242, 245, 246, 246, 253, 268, 280, 280, 284, 287, 306, 307, 310, 325, 329, 347, 560, 560, 561, 561, 576, 578, 583, 587, 591, 598, 649, 658], "ζ = 1/3*": [52, 56, 56, 72, 72, 76, 93, 93, 101, 107, 107, 130, 177, 177, 177, 194, 194, 212, 228, 237, 237, 246, 246, 250, 264, 264, 276, 281, 281, 288, 289, 304, 319, 319, 334, 334, 558, 558, 566, 566, 580, 584, 594, 594, 594, 597, 617, 617], "ζ = 1/2": [38, 59, 60, 67, 76, 79, 95, 99, 103, 105, 108, 132, 169, 178, 183, 184, 193, 225, 228, 235, 236, 238, 245, 250, 257, 272, 274, 280, 282, 286, 293, 312, 314, 327, 330, 330, 561, 561, 563, 578, 580, 586, 587, 589, 593, 595, 599, 639]}, "(0, 0, ζ)": {"ζ = 0": [0, 0, 0, 80, 80, 86, 86, 98, 107, 107, 118, 177, 181, 181, 187, 187, 201, 211, 221, 221, 242, 242, 246, 246, 253, 270, 280, 280, 284, 287, 306, 306, 325, 325, 329, 352, 560, 560, 561, 561, 576, 576, 583, 583, 591, 598, 658, 663], "ζ = 1/4*": [22, 22, 33, 65, 65, 87, 96, 96, 107, 107, 127, 165, 182, 182, 186, 186, 205, 217, 222, 222, 234, 234, 253, 255, 255, 273, 275, 275, 279, 283, 311, 311, 323, 323, 334, 350, 560, 560, 561, 561, 577, 577, 582, 582, 592, 597, 659, 662], "ζ = 1/2": [45, 45, 45, 45, 63, 63, 103, 103, 103, 103, 144, 144, 184, 184, 184, 184, 214, 214, 226, 226, 226, 226, 264, 264, 266, 266, 266, 266, 279, 279, 318, 318, 318, 318, 343, 343, 561, 561, 561, 561, 580, 580, 580, 580, 594, 594, 661, 661]}}, "density_of_states": {"bin_width_cm-1": 40, "percent_of_modes": [1, 11, 10, 3, 10, 10, 13, 11, 6, 0, 0, 0, 0, 2, 18, 3, 1]}, "mean_frequency_cm-1": 296, "mean_frequency_by_element_cm-1": {"Ca": 215, "Pd": 279, "F": 312}, "debye_temperature_of_the_mean_frequency_K": 567, "widest_gap_cm-1": 204, "branch_groups": [{"branches": 36, "range_cm-1": [0, 352], "kinetic_energy_percent": {"F": 72, "Ca": 16, "Pd": 12}}, {"branches": 12, "range_cm-1": [556, 663], "kinetic_energy_percent": {"F": 85, "Pd": 15}}], "zero_point_energy_meV_per_atom": 55.0, "vibrational_free_energy_meV_per_atom": {"50 K": 55, "100 K": 52, "200 K": 39, "298 K": 18, "600 K": -86, "1000 K": -281}, "vibrational_entropy_J_per_K_mol_atoms": {"50 K": 2.6, "100 K": 7.6, "200 K": 17.1, "298 K": 24.7, "600 K": 40.2, "1000 K": 52.5}, "isochoric_heat_capacity_J_per_K_mol_atoms": {"50 K": 4.6, "100 K": 10.2, "200 K": 17.2, "298 K": 20.4, "600 K": 23.6, "1000 K": 24.4}, "isochoric_specific_heat_at_298_K_J_per_g_K": 0.628, "mean_on_site_force_constant_N_per_m": {"Ca": 130, "Pd": 804, "F": 148}, "rms_displacement_along_one_axis_at_298_K_Å": {"Ca": 0.118, "Pd": 0.1, "F": 0.144}, "rms_displacement_along_one_axis_at_0_K_Å": {"Ca": 0.053, "Pd": 0.037, "F": 0.069}, "rms_displacement_by_axis_at_298_K_Å": {"Ca": {"c": 0.107, "perpendicular to c": 0.123}, "Pd": {"c": 0.089, "perpendicular to c": 0.105}, "F": {"c": 0.142, "perpendicular to c": 0.145}}}, "structure": {"cell": {"a": 5.138, "c": 9.857}, "sites": [["Ca", "2c", "1/3", "2/3", 0.25], ["Pd", "2b", 0, 0, 0], ["F", "12i", 0.0085, 0.3055, 0.6139]], "relaxed_in": "r²SCAN", "starting_structure": "a calculated one from the Alexandria database"}, "ground_state": {"method": "r²SCAN", "program": "dft", "energy_above_hull_meV_per_atom": 0, "magnetic_order": "none"}, "notes_on_the_results": {"notes": ["The zone's boundary is listed only where a wave doubles the cell. The softest mode there has 43% of its kinetic energy on F, 42% on Pd and 16% on Ca, and moves the atoms mostly perpendicular to c."]}, "run_times": {"this_property": ["r²SCAN single point (16 atoms, 96 k-points): 7 s on 4 vCPUs (AMD EPYC).", "r²SCAN single point, 40 runs: from 12 s (16 atoms, 96 k-points) to 66 s (32 atoms, 48 k-points) on 16 vCPUs, summing to 18 min.", "r²SCAN DFPT permittivity and Born charges with their ground state (16 atoms, 75 k-points, further k-points of its own for the field's response): 18 s on 16 vCPUs (Intel Xeon).", "phonopy, phonon spectrum and thermal properties from given force constants (16 atoms): 5 s on 4 vCPUs (AMD EPYC).", "phonopy, phonon density of states from given force constants (16 atoms): 3 s on 4 vCPUs (AMD EPYC).", "phonopy, phonon dispersion from given force constants (16 atoms): 1 s on 4 vCPUs (AMD EPYC).", "Together these used 4.8 vCPU-hours."]}}